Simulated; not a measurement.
{"formula": "LaMgSn", "space_group": "P6_3/mmc", "property": "orbital make-up of the electronic states", "method": {"name": "r²SCAN, with Löwdin's projections of the states", "program": "our DFT code", "known_error": "In our tests on 61 crystals, our DFT code and VASP agreed within 0.05 eV on a centre and 1 point on a share nine times in ten, but another choice of orbitals often changes a share by 10 to 60% of itself, and typically moves a centre by 0.1 eV, or by 0.3 for an early metal's d and 0.7 for a metal's p."}, "notes": ["Our DFT code projects the states on free atoms' orbitals, made orthogonal by Löwdin's method, and our own script averages over energy, so counts and shares are approximate.", "A shell's centre is the mean energy of the middle 80% of its filled states, over all its element's atoms, and its marks are the means around their 10% and 90% points. Its count includes its share of the bonds, so a formally empty shell has one too.", "Energies are from the Fermi level, and states are counted down to −12 eV, or −17 for La 5d, Sn 5s and Sn 5p. A shell may have gaps between its marks, so its centre is a mean and needn't be a level. Weight in a distant band can pull a mark far out, and the centre too.", "Densities of states are of both spins, and are converged to about 5%, except beside narrow peaks and in dips. Those at the Fermi level are averaged over about 0.1 eV, so beside a steep edge they take in its tail.", "The rest of the states lies in shells that aren't named, such as most elements' outer s, or in no orbital, as between the atoms. Most metals' empty p shells aren't projected on, so their neighbours' counts and shares take in part of that weight.", "The d shell of La is wide enough to take in part of the neighbours' states, so its weight in the filled states and at the Fermi level can be too high.", "The f shell of La is empty in the free atom, so its count is mixed in from other states, and its weight in the filled states and at the Fermi level depends much on the projection.", "These states are calculated without spin–orbit coupling, which would split Sn 5p."], "structure": {"cell": {"a": 4.833, "c": 17.053}, "sites": [["La", "2a", 0, 0, 0], ["La", "2b", 0, 0, 0.25], ["Mg", "4f", "1/3", "2/3", 0.1461], ["Sn", "4f", "1/3", "2/3", 0.6142]], "relaxed_in": "r²SCAN", "starting_structure": "a calculated one from the Alexandria database"}, "values": {"filled_shells": {"La 5d": {"electrons_per_atom": 2.4, "centre_eV": -1.7, "lower_mark_eV": -5.4, "upper_mark_eV": -0.5}, "La 4f": {"electrons_per_atom": 0.1, "centre_eV": -1.33, "lower_mark_eV": -3.6, "upper_mark_eV": -0.4}, "Sn 5s": {"electrons_per_atom": 1.5, "centre_eV": -7.46, "lower_mark_eV": -7.9, "upper_mark_eV": -5.8}, "Sn 5p": {"electrons_per_atom": 3.5, "centre_eV": -1.99, "lower_mark_eV": -3.6, "upper_mark_eV": -0.9}}, "states_at_the_fermi_level_per_eV_per_atom": 0.22, "mean_states_per_eV_per_atom_in_ranges_from_the_fermi_level": {"−1.5 to 0 eV": 0.6, "−0.3 to 0 eV": 0.16, "0 to 0.3 eV": 0.26, "0 to 1.5 eV": 0.74}, "shares_at_the_fermi_level_percent": {"La 5d": 60, "Sn 5p": 18, "La 4f": 7, "Sn 5s": 1, "the rest": 14}, "states_at_the_fermi_level_per_eV_per_atom_of_its_element": {"La 5d": 0.39, "La 4f": 0.046, "Sn 5s": 0.006, "Sn 5p": 0.12}}, "ground_state": {"method": "r²SCAN", "program": "our DFT code", "energy_above_hull_meV_per_atom": 19, "magnetic_order": "none"}, "notes_on_the_results": {"notes": ["Within 1.5 eV of the Fermi level the density of states, per eV and atom and averaged over about 0.1 eV, is highest (2.14) at the upper end of that range. Within 1.5 eV of the Fermi level it is lowest (0.12) at −0.25 eV.", "The remaining notes are on the crystal's structure and ground state.", "The crystal lies 19 meV per atom above another structure of this formula, one built by analogy with a form of PrMgSn, in space group I4/mmm."]}, "run_times": {"this_property": ["Our DFT code, r²SCAN single point with density of states (12 atoms, 243 k-points, 1,024-point k-mesh for the density of states): 19 s on 16 vCPUs (Intel Xeon)."]}}